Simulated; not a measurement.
{"formula": "Hf2VNi2Pd2As4", "space_group": "Pm", "property": "Bader charges", "method": {"name": "r²SCAN, with Bader's analysis of the density", "program": "our DFT code", "known_error": "In our tests on over 100 crystals, our DFT code's and VASP's mean charges of an element differed by 0.01 e in the median, and by about 0.3 e at most, in perchlorates, where our DFT code's match a calculation with all the electrons."}, "notes": ["Sites are numbered by element in the order of the structure's list, and are given only where an element's atoms differ by 0.05 e or more.", "A Bader charge is not an oxidation state: in a salt it's usually smaller, and in an alloy it also counts how the atoms share the space.", "Our own script averages the atoms' charges, and gives any maximum of the density on a bond between two like atoms of a non-metal or metalloid to those atoms.", "Electrons between the atoms, as in an electride, count as an atom's unless the density has a maximum there.", "The values leave out spin–orbit coupling.", "The remaining notes are on the crystal's structure and ground state.", "r²SCAN can give a metal moments that are too large, or that the real one lacks, and can choose the wrong order."], "structure": {"cell": {"a": 6.342, "b": 3.842, "c": 7.345, "beta": 90.75}, "sites": [["Hf", "1a", 0, 0, 0], ["Hf", "1b", 0.0767, 0.5, 0.6121], ["V", "1a", 0.5155, 0, 0.1293], ["Ni", "1a", 0.9111, 0, 0.3596], ["Ni", "1b", 0.1565, 0.5, 0.2495], ["Pd", "1a", 0.3901, 0, 0.7302], ["Pd", "1b", 0.6924, 0.5, 0.8731], ["As", "1a", 0.2952, 0, 0.4025], ["As", "1a", 0.7844, 0, 0.6614], ["As", "1b", 0.2948, 0.5, 0.9511], ["As", "1b", 0.77, 0.5, 0.2161]], "relaxed_in": "r²SCAN", "starting_structure": "a calculated one from the Open Quantum Materials Database"}, "values": {"mean_charges_e": {"Hf": 1.74, "V": 1.14, "Ni": -0.21, "Pd": -0.49, "As": -0.81}, "charges_of_unlike_sites_e": {"Pd1": -0.44, "Pd2": -0.55, "As1": -0.64, "As2": -0.8, "As3": -1.05, "As4": -0.73}, "mean_basin_volumes_Å3": {"Hf": 13.3, "V": 11.2, "Ni": 12.4, "Pd": 18.1, "As": 20.1}}, "ground_state": {"method": "r²SCAN", "program": "our DFT code", "energy_above_hull_meV_per_atom": 21, "magnetic_order": "antiferromagnetic"}, "run_times": {"this_property": ["Our DFT code, r²SCAN single point with Bader charges (22 atoms, 256 k-points, spin-polarised): 3.2 min on 16 vCPUs (AMD EPYC)."]}}